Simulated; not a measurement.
{"formula": "Ca4NBr5", "space_group": "C2/m", "property": "orbital make-up of the electronic states", "method": {"name": "r²SCAN+rVV10, with Löwdin's projections of the states", "program": "our DFT code", "known_error": "In our tests on 61 crystals, our DFT code and VASP agreed within 0.05 eV on a centre and 1 point on a share nine times in ten, but another choice of orbitals often changes a share by 10 to 60% of itself, and typically moves a centre by 0.1 eV, or by 0.3 for an early metal's d and 0.7 for a metal's p."}, "notes": ["Our DFT code projects the states on free atoms' orbitals, made orthogonal by Löwdin's method, and our own script averages over energy, so counts and shares are approximate.", "A shell's centre is the mean energy of the middle 80% of its filled states, over all its element's atoms, and its marks are the means around their 10% and 90% points. Its count includes its share of the bonds, so a formally empty shell has one too.", "What a shell has below the lowest energy that is counted, as in the 2s bands of N, O and F, is left out, so its count can be short.", "Energies are from the valence-band top, and states are counted down to −12 eV. A shell may have gaps between its marks, so its centre is a mean and needn't be a level. Weight in a distant band can pull a mark far out, and the centre too.", "The shares of the highest filled and the lowest empty state are means over any states that are degenerate with them. Those within 0.3 eV can differ, since a flatter band nearby can outweigh that state.", "The rest of the states lies in shells that aren't named, such as most elements' outer s, or in no orbital, as between the atoms. Most metals' empty p shells aren't projected on, so their neighbours' counts and shares take in part of that weight.", "The empty d shell of Ca is projected on for the shares, and not for the counts.", "The d shell of Ca is wide enough to take in part of the neighbours' states, so its weight in the filled states can be too high.", "These states are calculated without spin–orbit coupling, which would split Br 4p.", "The remaining notes are on the crystal's structure and ground state.", "The gap of a halide in r²SCAN+rVV10 is typically 25 to 35% too narrow, by our tests."], "structure": {"cell": {"a": 17.414, "b": 3.935, "c": 7.899, "beta": 103.95}, "sites": [["Ca", "4i", 0.1446, 0, 0.0797], ["Ca", "4i", 0.5005, 0, 0.2141], ["N", "2a", 0, 0, 0], ["Br", "2c", 0, 0, 0.5], ["Br", "4i", 0.3299, 0, 0.1686], ["Br", "4i", 0.3321, 0, 0.6571]], "relaxed_in": "r²SCAN+rVV10", "starting_structure": "a calculated one from the Alexandria database"}, "values": {"filled_shells": {"N 2p": {"electrons_per_atom": 4.9, "centre_eV": -0.26, "lower_mark_eV": -0.6, "upper_mark_eV": -0.1}, "Br 4p": {"electrons_per_atom": 5.7, "centre_eV": -2.72, "lower_mark_eV": -3.8, "upper_mark_eV": -1.8}}, "shares_within_0.3_eV_of_the_valence_band_top_percent": {"N 2p": 72, "Ca 3d": 19, "Br 4p": 4, "the rest": 5}, "shares_within_0.3_eV_of_the_conduction_band_bottom_percent": {"Ca 3d": 91, "Br 4p": 3, "the rest": 6}, "shares_of_the_highest_filled_state_percent": {"N 2p": 75, "Ca 3d": 19, "Br 4p": 4, "the rest": 2}, "shares_of_the_lowest_empty_state_percent": {"Ca 3d": 92, "Br 4p": 2, "the rest": 6}}, "ground_state": {"method": "r²SCAN+rVV10", "program": "our DFT code", "energy_above_hull_meV_per_atom": 37, "magnetic_order": "none"}, "run_times": {"this_property": ["Our DFT code, r²SCAN+rVV10 single point with density of states, 2 runs (10 atoms, 196 k-points, 1,800-point k-mesh for the density of states): 53 to 56 s each on 16 vCPUs (Intel Xeon).", "Of these, the runs added for the analysis of the shells (methods run: r²SCAN+rVV10) used 15 vCPU-minutes.", "Of these, the runs added for the analysis of the band edges (methods run: r²SCAN+rVV10) used 14 vCPU-minutes.", "A calculation may also rest on runs that weren't added for it."]}}